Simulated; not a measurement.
{"what": "the Ge 2p and Si 2p XPS lines at a defect", "defect": "a vacancy of Si", "place": "2.1 Å into the Si₀.₅Ge₀.₅ from interface 1, the (001) interface of Si₀.₅Ge₀.₅ under Si", "stack": "Si₀.₅Ge₀.₅ on Si(001)", "series": ["XPS lines: the Si vacancy in a stack of Si₀.₅Ge₀.₅ on Si(001), by its depth at interface 1, the (001) interface of Si₀.₅Ge₀.₅ under Si"], "model": "The clean cell has 240 atoms and is 12.2 × 12.2 Å in the plane. It repeats 17 Å of Si₀.₅Ge₀.₅ and 16 Å of Si, with no vacuum. The cell is a coherent (001) superlattice of 17 Å of Si₀.₅Ge₀.₅ and 16 Å of Si, with Si's r²SCAN lattice constant in the plane (a = 5.444 Å). The Si₀.₅Ge₀.₅ is compressed by 1.9%. The alloy is quasi-random, with nearly its mean composition in each plane, and its band edges are those of a small cell that was chosen to match larger random ones'. It was built from the ideal lattices, and r²SCAN relaxed its atoms and, with the alloy ordered, its period.", "method": "XPS binding energies by ΔSCF in VASP 6.6.1, with plane waves to 420 eV and PAW potentials, in the screened hybrid HSE06, the meta-GGA r²SCAN and the GGA PBEsol, each self-consistent. A binding energy is the total energy with one core electron taken from one atom, less the ground state's, with the atoms held. The valence electrons relax about the hole. The hole is spherical and has no spin, and the other core electrons are frozen, so there are no multiplets, spin–orbit splittings, satellites or widths. The structures were relaxed beforehand in our DFT code's HSE06. The runs have the one k-point (¼, ¼, ¼). The electron leaves the cell, and the hole's periodic images are removed by this study's own solution of Komsa and Pasquarello's model, with the layers' calculated optical permittivities. That leaves a lone hole at its nearest interface, with the thick layer on each side going on for ever, and with any layer of under 8.5 Å between them as it is. No layer has free carriers. The defect has the lowest form that a search found near its site, from starts that were built by rule or proposed by learned potentials. It's named as it was built, and its bonds show what it became. Only a few of the added and near atoms have a hole. Most near ones were picked for a bond to an added atom or for the largest change of their potential in our DFT code, so they aren't typical. Each charge has the spin that a search for lower electronic states found in our DFT code, and keeps it with the hole. Of the charges that stayed at the defect, those given are up to three that HSE06 has lowest as the Fermi level crosses the gap of Si₀.₅Ge₀.₅, with the one at its top, and the neutral one of a bare O vacancy. None under −4 was tried, and those over +4 only for some impurities and added protons. The defect's own images are removed by that model too, with static permittivities, and its cell is lined up with the clean stack at the far atoms. The PAW files are Ge_d_GW and Si_GW. VASP's warning from BRMIX comes once, as a charged cell's run starts from neutral atoms' densities, and is harmless there. Where mixing didn't settle, a run went on by direct minimisation, and any error from FEXCP is that first try's.", "known_errors": "Against measurements, this study's HSE06 values (r²SCAN's at metals) were off on average by 0.32 eV (28.4%) in 55 shifts of atoms at interfaces or defects (with the right sign in 50 of the 51 of 0.3 eV or more), 0.33 eV (12.1%) in 16 shifts between layers (with the right sign in 16 of the 16 of 0.3 eV or more) and 0.42 eV (42% of a typical shift of 1 eV) in 38 lines counted from another element's or from a metal's Fermi level. Our marks are 25% with nine right signs in ten for each of the first two groups, and 0.5 eV for the third. By those, the first misses. Without GeO₂'s values, whose miss led us to change Ge's PAW file, the first group was 0.29 eV (26.6%) off, and the first misses. 49 more measured values have no calculated one. A measured peak's assignment to a bonding is itself often inferred, and some were measured on another shell, as Ga's and Ge's 3d. Of the shifts in the first two groups, Ge's 5 were 0.70 eV (39%) off, too small; Si's 36 were 0.20 eV (10.8%) off. As a test of the frozen core, HSE06's shifts between gas molecules were set against all-electron ΔSCF in PySCF: Ge 2p was, on average over 4 shifts, 0.04 eV (1%) too large; Si 2p was, on average over 5 shifts, 0.26 eV (12%) too large. In r²SCAN, a cell of twice the area moved six shifts in three clean stacks by up to 0.04 eV (4% of a shift of 1 eV), and a 4 × 4 mesh of k-points by up to 0.01. A shift between two layers includes this model's interface dipole. Its error can only be judged from the band offsets, which have the functional's own error too. In our DFT code's HSE06 its barrier for holes from Si₀.₅Ge₀.₅ into Si, as a mean over its interfaces, is 0.15 eV (42%) over one laboratory's measurement. Over this study's defects the size checks average 0.02, 0.03 and 0.07 eV at charges 0, ±1 and ±2 (about 9, 3 and 6% of the initial-state changes), though far-reaching forms have none. At ±3 and ±4, where few have one, the correction for the defect's images averages 0.4 eV (25%). No higher charge has one, so those are the least sure. ", "notes": ["In HSE06, r²SCAN and PBEsol the hole on Si114 in charge −1 moves the unpaired electrons among the defect's atoms, which is counted in its screening, though sudden photoemission need not do that.", "The Fermi levels given are this cell's. With the changes of HSE06's energies in a cell of twice the area, another charge is the lowest over 12% of the gap.", "An unpaired electron splits the lines of the atoms that it lies on, and the values are of the mean.", "No value is given where it wasn't run, as r²SCAN's hole had drawn electrons into an empty level. That is so in HSE06 for Si114 in charge 0.", "No value is given where the hole pulls an empty level under the filled ones, and draws electrons into it, which sudden photoemission need not do. That is so in r²SCAN and PBEsol for Si114 in charge 0."], "conventions": "A shift is positive where the binding energy is higher, and counts from a layer's mean line in the clean stack: Ge 2p and Si 2p from that of the Si₀.₅Ge₀.₅. A mean line is that of the layer's regular inner atoms, with their mean initial state and the mean screening of up to three of them. A shift's initial-state part is that of the core's Kohn–Sham level in the ground state, and its final-state part is the rest, which comes from how the hole is screened. Each binding energy is calculated as a difference from the same line in a gas, and put on an absolute scale by the measured Si 2p at 107.3 eV in SiH₄ (as given in Ozaki, arXiv:1607.05544, 2016). A shift uses no measured value. The valence edge of Si₀.₅Ge₀.₅ is its bulk's, at the layer's middle in the clean stack, in each functional's own bands, and a crystal's includes spin–orbit coupling. Its distance from this cell's last filled level is our DFT code's, with r²SCAN's for PBEsol. A measurement from the Fermi level is higher by that level's height over the edge. An IAO charge is an atom's charge in our DFT code's intrinsic atomic orbitals, in HSE06, without the hole. Atoms keep their numbers in the clean stack. A depth counts from the plane that divides two layers, which an interface's own atoms can lie on either side of. Interface 1 is the (001) interface of Si₀.₅Ge₀.₅ under Si. Interface 2 is the (001) interface of Si under Si₀.₅Ge₀.₅. Added atoms follow the last. A change is an atom's binding energy with the defect, less its own in the clean stack. Places in Å count from the defect's centre, with z across the layers. A size check is what a cell of twice the area, relaxed again, would add to a line's initial-state part, going by the potential at that atom in our DFT code's HSE06. The values don't include it.", "mean_lines_of_the_clean_stack": [{"line": "Si 2p", "layer": "Si₀.₅Ge₀.₅", "inner_atoms": 40, "of_which_a_hole_counts_in_the_mean": 1, "shift_eV": "the zero", "Si 2p binding energy from the valence edge of Si₀.₅Ge₀.₅, eV": {"HSE06": 99.62, "r²SCAN": 99.75, "PBEsol": 100.04}, "standard_deviation_of_their_initial_state_shifts_in_PBEsol_eV": 0.05, "slope_of_the_layer's_initial_state_shifts_along_z_in_PBEsol_eV_per_nm": 0.0, "part of the line that is screening by the other layers, in the continuum model, eV": 0.0}, {"line": "Ge 2p", "layer": "Si₀.₅Ge₀.₅", "inner_atoms": 40, "of_which_a_hole_counts_in_the_mean": 1, "shift_eV": "the zero", "Ge 2p binding energy from the valence edge of Si₀.₅Ge₀.₅, less that of gaseous GeH₄ from the vacuum, eV": {"HSE06": -7.73, "r²SCAN": -7.6, "PBEsol": -7.36}, "standard_deviation_of_their_initial_state_shifts_in_PBEsol_eV": 0.02, "slope_of_the_layer's_initial_state_shifts_along_z_in_PBEsol_eV_per_nm": 0.0, "part of the line that is screening by the other layers, in the continuum model, eV": 0.0}, {"line": "Si 2p", "layer": "Si", "inner_atoms": 80, "of_which_a_hole_counts_in_the_mean": 1, "shift_eV": {"HSE06": 0.0, "r²SCAN": 0.0, "PBEsol": 0.0}, "Si 2p binding energy from the valence edge of Si₀.₅Ge₀.₅, eV": {"HSE06": 99.62, "r²SCAN": 99.74, "PBEsol": 100.04}, "standard_deviation_of_their_initial_state_shifts_in_PBEsol_eV": 0.01, "slope_of_the_layer's_initial_state_shifts_along_z_in_PBEsol_eV_per_nm": 0.0, "part of the line that is screening by the other layers, in the continuum model, eV": 0.0}], "the_same_atoms_in_the_clean_stack": [{"atom": "Ge119", "place": "0.7 Å into the Si₀.₅Ge₀.₅ from interface 1", "bonds_angstrom": {"Si104": 2.388, "Si123": 2.393, "Si108": 2.395, "Si129": 2.395}, "iao_charge": -0.09, "Ge 2p shift, eV": {"HSE06": 0.02, "r²SCAN": 0.02, "PBEsol": 0.01}, "parts_of_PBEsol's_shift_eV": {"initial_state": -0.02, "final_state": 0.03}}, {"atom": "Si114", "place": "0.7 Å into the Si₀.₅Ge₀.₅ from interface 1", "bonds_angstrom": {"Si107": 2.345, "Si104": 2.347, "Si124": 2.356, "Si127": 2.357}, "iao_charge": 0.0, "Si 2p shift, eV": {"HSE06": -0.02, "r²SCAN": -0.03, "PBEsol": -0.03}, "parts_of_PBEsol's_shift_eV": {"initial_state": -0.1, "final_state": 0.07}}, {"atom": "Ge87", "place": "4.9 Å into the Si₀.₅Ge₀.₅ from interface 1", "bonds_angstrom": {"Si94": 2.388, "Si77": 2.39, "Ge74": 2.431, "Ge97": 2.438}, "iao_charge": -0.04, "Ge 2p shift, eV": {"HSE06": 0.03, "r²SCAN": 0.04, "PBEsol": 0.03}, "parts_of_PBEsol's_shift_eV": {"initial_state": 0.03, "final_state": 0.0}}], "with_the_defect": [{"charge": "0", "net_spin_moment_mu_B": 0, "Fermi levels at which our DFT code's HSE06 has it lowest of the charges that stayed at the defect, in eV over the valence edge of Si₀.₅Ge₀.₅ where that layer comes nearest, in a gap of 0.73 eV": [0.0, 0.32], "place": "2.1 Å into the Si₀.₅Ge₀.₅ from interface 1", "atoms_with_a_hole": [{"atom": "Ge119", "which": "2.1 Å from the defect's centre", "place": "0.7 Å into the Si₀.₅Ge₀.₅ from interface 1", "bonds_angstrom": {"Si129": 2.411, "Si123": 2.412, "Si108": 2.555}, "bond_angles_degrees": [99, 101, 105], "iao_charge": -0.09, "Ge 2p shift, eV": {"HSE06": -0.09, "r²SCAN": -0.23, "PBEsol": -0.26}, "parts_of_PBEsol's_shift_eV": {"initial_state": 0.03, "final_state": -0.29}, "change_eV": {"HSE06": -0.1, "r²SCAN": -0.25, "PBEsol": -0.27}, "parts_of_PBEsol's_change_eV": {"initial_state": 0.05, "final_state": -0.32}, "size_check_eV": 0.0}, {"atom": "Si114", "which": "2.1 Å from the defect's centre", "place": "0.6 Å into the Si₀.₅Ge₀.₅ from interface 1", "bonds_angstrom": {"Si124": 2.36, "Si127": 2.362, "Si107": 2.468}, "bond_angles_degrees": [100, 102, 107], "iao_charge": -0.01, "size_check_eV": -0.01}, {"atom": "Ge87", "which": "3.9 Å from the defect's centre", "place": "4.9 Å into the Si₀.₅Ge₀.₅ from interface 1", "bonds_angstrom": {"Si77": 2.399, "Si94": 2.4, "Ge74": 2.427, "Ge97": 2.44}, "iao_charge": -0.05, "Ge 2p shift, eV": {"HSE06": -0.07, "r²SCAN": -0.08, "PBEsol": -0.09}, "parts_of_PBEsol's_shift_eV": {"initial_state": -0.04, "final_state": -0.05}, "change_eV": {"HSE06": -0.1, "r²SCAN": -0.12, "PBEsol": -0.12}, "parts_of_PBEsol's_change_eV": {"initial_state": -0.07, "final_state": -0.05}, "size_check_eV": -0.01}], "near_atoms_angstrom": {"Ge99": [1.38, 0.44, -1.4], "Si94": [-1.35, -0.52, -1.46], "Ge119": [0.48, -1.41, 1.42], "Si114": [-0.46, 1.41, 1.45], "Si107": [-1.14, 3.32, 0.04], "Ge106": [-3.34, -1.17, -0.04], "Si109": [3.42, 1.15, -0.06], "Si108": [1.21, -3.41, 0.01], "Si127": [-2.39, 1.17, 2.78], "Si83": [-1.12, -2.43, -2.8], "Si124": [1.21, 2.36, 2.82], "Ge87": [-2.39, 1.14, -2.85], "Si123": [-1.2, -2.43, 2.82], "Si129": [2.43, -1.19, 2.83], "Ge84": [1.24, 2.4, -2.86], "Ge89": [2.47, -1.23, -2.83], "Ge97": [-3.06, 2.94, -1.35]}, "PBEsol's initial-state changes of the near atoms' lines, with no hole, eV": {"Ge99 2p": 0.06, "Si94 2p": 0.38, "Ge119 2p": 0.05, "Si114 2p": 0.4, "Si107 2p": 0.28, "Ge106 2p": 0.1, "Si109 2p": 0.27, "Si108 2p": 0.24, "Si127 2p": -0.06, "Si83 2p": -0.06, "Si124 2p": -0.08, "Ge87 2p": -0.07, "Si123 2p": -0.11, "Si129 2p": -0.11, "Ge84 2p": -0.09, "Ge89 2p": -0.09, "Ge97 2p": 0.0}}, {"charge": "−1", "net_spin_moment_mu_B": 1, "hirshfeld_spins_in_dft's_HSE06": {"Si114": 0.27, "Ge119": 0.15}, "Fermi levels at which our DFT code's HSE06 has it lowest of the charges that stayed at the defect, in eV over the valence edge of Si₀.₅Ge₀.₅ where that layer comes nearest, in a gap of 0.73 eV": [0.32, 0.42], "place": "2.1 Å into the Si₀.₅Ge₀.₅ from interface 1", "atoms_with_a_hole": [{"atom": "Ge119", "which": "2.0 Å from the defect's centre", "place": "0.8 Å into the Si₀.₅Ge₀.₅ from interface 1", "bonds_angstrom": {"Si129": 2.416, "Si123": 2.419, "Si108": 2.486}, "bond_angles_degrees": [100, 101, 101], "iao_charge": -0.23, "Ge 2p shift, eV": {"HSE06": -0.89, "r²SCAN": -0.9, "PBEsol": -0.79}, "parts_of_PBEsol's_shift_eV": {"initial_state": -0.61, "final_state": -0.18}, "change_eV": {"HSE06": -0.91, "r²SCAN": -0.92, "PBEsol": -0.8}, "parts_of_PBEsol's_change_eV": {"initial_state": -0.6, "final_state": -0.2}, "size_check_eV": 0.0}, {"atom": "Si114", "which": "2.1 Å from the defect's centre", "place": "0.7 Å into the Si₀.₅Ge₀.₅ from interface 1", "bonds_angstrom": {"Si127": 2.353, "Si124": 2.356, "Si107": 2.39}, "bond_angles_degrees": [103, 105, 105], "iao_charge": -0.12, "Si 2p shift, eV": {"HSE06": -0.85, "r²SCAN": -0.87, "PBEsol": -0.74}, "parts_of_PBEsol's_shift_eV": {"initial_state": -0.39, "final_state": -0.35}, "change_eV": {"HSE06": -0.83, "r²SCAN": -0.83, "PBEsol": -0.71}, "parts_of_PBEsol's_change_eV": {"initial_state": -0.29, "final_state": -0.42}, "size_check_eV": -0.02}, {"atom": "Ge87", "which": "3.9 Å from the defect's centre", "place": "4.9 Å into the Si₀.₅Ge₀.₅ from interface 1", "bonds_angstrom": {"Si77": 2.404, "Si94": 2.41, "Ge74": 2.427, "Ge97": 2.445}, "iao_charge": -0.06, "Ge 2p shift, eV": {"HSE06": -0.28, "r²SCAN": -0.28, "PBEsol": -0.26}, "parts_of_PBEsol's_shift_eV": {"initial_state": -0.21, "final_state": -0.05}, "change_eV": {"HSE06": -0.32, "r²SCAN": -0.32, "PBEsol": -0.29}, "parts_of_PBEsol's_change_eV": {"initial_state": -0.24, "final_state": -0.05}, "size_check_eV": 0.0}], "near_atoms_angstrom": {"Ge99": [1.34, 0.42, -1.36], "Si94": [-1.3, -0.49, -1.41], "Ge119": [0.52, -1.5, 1.29], "Si114": [-0.52, 1.56, 1.36], "Ge106": [-3.33, -1.14, -0.02], "Si109": [3.41, 1.12, -0.04], "Si107": [-1.19, 3.45, 0.06], "Si108": [1.25, -3.52, 0.04], "Si83": [-1.1, -2.41, -2.76], "Si124": [1.17, 2.37, 2.79], "Si127": [-2.38, 1.21, 2.76], "Ge87": [-2.38, 1.14, -2.82], "Si123": [-1.14, -2.44, 2.78], "Si129": [2.39, -1.25, 2.79], "Ge84": [1.23, 2.39, -2.82], "Ge89": [2.47, -1.24, -2.8], "Si113": [-2.94, -3.04, 1.42]}, "PBEsol's initial-state changes of the near atoms' lines, with no hole, eV": {"Ge99 2p": -0.11, "Si94 2p": 0.27, "Ge119 2p": -0.6, "Si114 2p": -0.29, "Ge106 2p": -0.09, "Si109 2p": 0.09, "Si107 2p": -0.11, "Si108 2p": -0.19, "Si83 2p": -0.21, "Si124 2p": -0.31, "Si127 2p": -0.3, "Ge87 2p": -0.24, "Si123 2p": -0.37, "Si129 2p": -0.37, "Ge84 2p": -0.27, "Ge89 2p": -0.27, "Si113 2p": -0.2}}, {"charge": "−2", "net_spin_moment_mu_B": 0, "Fermi levels at which our DFT code's HSE06 has it lowest of the charges that stayed at the defect, in eV over the valence edge of Si₀.₅Ge₀.₅ where that layer comes nearest, in a gap of 0.73 eV": [0.42, 0.73], "place": "2.1 Å into the Si₀.₅Ge₀.₅ from interface 1", "new_bonds_angstrom": {"Si94–Ge99": 2.61, "Si94–Si114": 2.63, "Si94–Ge119": 2.6}, "broken_bonds_angstrom": {"Ge87–Si94": 2.76}, "atoms_with_a_hole": [{"atom": "Ge119", "which": "2.2 Å from the defect's centre", "place": "0.9 Å into the Si₀.₅Ge₀.₅ from interface 1", "bonds_angstrom": {"Si108": 2.404, "Si123": 2.408, "Si129": 2.456, "Si94": 2.604}, "iao_charge": -0.17, "Ge 2p shift, eV": {"HSE06": -0.83, "r²SCAN": -0.81, "PBEsol": -0.72}, "parts_of_PBEsol's_shift_eV": {"initial_state": -0.65, "final_state": -0.07}, "change_eV": {"HSE06": -0.85, "r²SCAN": -0.83, "PBEsol": -0.73}, "parts_of_PBEsol's_change_eV": {"initial_state": -0.64, "final_state": -0.09}, "size_check_eV": 0.0}, {"atom": "Si114", "which": "2.1 Å from the defect's centre", "place": "1.0 Å into the Si₀.₅Ge₀.₅ from interface 1", "bonds_angstrom": {"Si107": 2.348, "Si127": 2.363, "Si124": 2.438, "Si94": 2.628}, "iao_charge": -0.07, "Si 2p shift, eV": {"HSE06": -0.78, "r²SCAN": -0.77, "PBEsol": -0.66}, "parts_of_PBEsol's_shift_eV": {"initial_state": -0.51, "final_state": -0.15}, "change_eV": {"HSE06": -0.76, "r²SCAN": -0.74, "PBEsol": -0.63}, "parts_of_PBEsol's_change_eV": {"initial_state": -0.41, "final_state": -0.22}, "size_check_eV": -0.03}, {"atom": "Ge87", "which": "3.6 Å from the defect's centre", "place": "4.7 Å into the Si₀.₅Ge₀.₅ from interface 1", "bonds_angstrom": {"Ge74": 2.455, "Si77": 2.459, "Ge97": 2.46}, "bond_angles_degrees": [98, 99, 106], "iao_charge": -0.17, "Ge 2p shift, eV": {"HSE06": -0.94, "r²SCAN": -0.91, "PBEsol": -0.8}, "parts_of_PBEsol's_shift_eV": {"initial_state": -0.72, "final_state": -0.08}, "change_eV": {"HSE06": -0.97, "r²SCAN": -0.95, "PBEsol": -0.83}, "parts_of_PBEsol's_change_eV": {"initial_state": -0.75, "final_state": -0.08}, "size_check_eV": 0.0}], "near_atoms_angstrom": {"Si94": [-0.83, -0.36, -0.64], "Si114": [-0.73, 1.57, 1.13], "Ge99": [1.54, 0.47, -1.38], "Ge119": [0.43, -1.76, 1.16], "Si83": [-1.0, -2.2, -2.49], "Ge106": [-3.3, -1.12, 0.01], "Ge87": [-2.23, 1.0, -2.59], "Si124": [1.07, 2.27, 2.62], "Si109": [3.52, 1.14, -0.09], "Si129": [2.3, -1.25, 2.66], "Si107": [-1.25, 3.56, 0.0], "Si127": [-2.45, 1.2, 2.72], "Si108": [1.29, -3.68, -0.01], "Si123": [-1.21, -2.5, 2.76], "Ge84": [1.27, 2.4, -2.85], "Ge89": [2.55, -1.23, -2.81], "Ge120": [3.01, 2.94, 1.37]}, "PBEsol's initial-state changes of the near atoms' lines, with no hole, eV": {"Si94 2p": 0.41, "Si114 2p": -0.41, "Ge99 2p": -0.57, "Ge119 2p": -0.64, "Si83 2p": -0.37, "Ge106 2p": -0.59, "Ge87 2p": -0.75, "Si124 2p": -0.23, "Si109 2p": -0.24, "Si129 2p": -0.3, "Si107 2p": -0.46, "Si127 2p": -0.47, "Si108 2p": -0.48, "Si123 2p": -0.53, "Ge84 2p": -0.52, "Ge89 2p": -0.51, "Ge120 2p": -0.35}}], "agreement_of_the_functionals_on_the_changes": {"margin": 0.1, "all methods": {"on_each_atom's_sign": {"agree": 6, "disagree": 0, "too_close_to_tell": 2}, "on_each_pair's_order": {"agree": 19, "disagree": 0, "too_close_to_tell": 9}}, "r²SCAN against HSE06": {"on_each_atom's_sign": {"agree": 6, "disagree": 0, "too_close_to_tell": 2}, "on_each_pair's_order": {"agree": 20, "disagree": 0, "too_close_to_tell": 8}, "mean_difference": -0.015, "mean_absolute_difference_as_percent_of_the_mean_size": 5.0, "mean_absolute_difference_in_changes_between_atoms_as_percent_of_their_mean_size": 12.5}, "PBEsol against HSE06": {"on_each_atom's_sign": {"agree": 6, "disagree": 0, "too_close_to_tell": 2}, "on_each_pair's_order": {"agree": 19, "disagree": 0, "too_close_to_tell": 9}, "mean_difference": 0.0575, "mean_absolute_difference_as_percent_of_the_mean_size": 17.4, "mean_absolute_difference_in_changes_between_atoms_as_percent_of_their_mean_size": 27.1}}, "median minutes for one hole on 32 CPUs, with each functional starting from the last one's orbitals": {"PBEsol": 6.0, "r²SCAN": 8.9, "HSE06": 46.1}, "run_times": ["single points of the ground state in VASP, in PBEsol, then r²SCAN, then HSE06, 4 runs (239 to 240 atoms): 4,294 to 8,468 s each on 32 vCPUs (AMD EPYC).", "single points with a core hole in VASP, in PBEsol, then r²SCAN, then HSE06, 14 runs (239 to 240 atoms): 2,484 to 8,812 s each on 32 vCPUs (AMD EPYC, Intel Xeon).", "single points with a core hole in VASP, in PBEsol, then r²SCAN, 3 runs (239 atoms): 1,386 to 2,434 s each on 32 vCPUs (AMD EPYC)."]}